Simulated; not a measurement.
{"title": "The residual resistivity of Ta (bcc) with Rh on sites of Ta, 12.0 for each 100 of all its sites", "composition, at.%": {"Ta": 88.0, "Rh": 12.0}, "the perfect crystal": "Ta (bcc), Im-3m (229)", "series": ["The residual resistivity of Ta (bcc) with Rh on sites of Ta", "The residual resistivity of Ta (bcc) with defects, about 12 for each 100 of all the crystal's sites", "The residual resistivity of metals with Rh on sites of the host, about 12 for each 100 of all the crystal's sites"], "method": "The Kubo–Greenwood formula, summed by our own script on the levels and velocities of plane-wave PAW DFT in VASP 6.6.1, in r²SCAN, PBEsol and LDA, all on structures that PBEsol relaxed at 400 eV on 2×2×2 k-points. Each method has one self-consistent run on each cell, on 8 other inequivalent k-points, at 400 eV, with a Gaussian smearing of 0.1 eV and the PBE PAW datasets Rh and Ta. The runs have no spin, and no moments were tried. A periodic cell conducts perfectly by itself, so each one's conductivity, as a mean over directions, was summed with an added scattering rate η of 0.1 to 0.5 eV (a Lorentzian's half width), and fitted to 1/(ρ + aη) + cη. The result is the cells' mean ρ, and the extrapolation is our own. The atoms are at rest, so it leaves out phonons, as well as grain boundaries, surfaces, spin–orbit coupling and localisation beyond the cell.", "structures found by": "Three supercells of different shapes each had 200 Ta sites. In each, 24 random Ta atoms were replaced by Rh. Each cell was shaken and relaxed on the learned potential PET-MAD, and PBEsol then relaxed its atoms and its cell. The disorder is frozen in, and wasn't annealed. We didn't calculate whether the crystal would hold so much, or would hold it in this form, so a real film may instead have other defects, clusters or a second phase.", "our tests": "We compared about 680 of our results with about 3 defects for each 100 sites, in PBEsol, with the dilute limit by another method and program, which they needn't match exactly. In hosts with ample carriers, about 530 defects with no spin gave a median of 0.99 times that limit, with four fifths between 0.78 and 1.22 times, and all between 0.3 and 2.5. Another 70 weak scatterers, whose limit is under 5 µΩ·cm, gave 0.8 to 2.3 times, and 34 that were run with spin 0.2 to 1.9. In semimetals and other hosts with few carriers, 46 gave 0.1 to 3.3 times. That leaves out the cases that we call unresolved and ten whose guests lay in another place, and no larger amount was compared. The functionals share these errors, so their spread is no bound on them.", "lab check": "This method narrowly passed its lab check on crystals. r²SCAN (or PBEsol, for three with moments) was off by a factor of 1.32 on average, where our limit for passing is 1.35, against the measured residual resistivities of 21 crystals with 2 to 26% of vacancies or solutes. It gave 0.6 to 1.3 times the measured value, but 3.5 times for one nitride whose perfect crystal is unstable. It put in the right order all ten pairs that differ only in amount, and whose measured values differ by over 20%. None had interstitials or exchanged atoms, and none was of NiAl, TiN, Ru, Mo, Rh or Ir.", "results": {"r²SCAN": {"the residual resistivity, in µΩ·cm": 34.7, "the same from each cell alone, µΩ·cm": [31.2, 36.1, 36.9], "the same from η of 0.2 to 0.6 eV, µΩ·cm": 36.2, "the same for the perfect crystal, which should give zero, µΩ·cm": 0.0, "states at the Fermi level, per eV and atom": 0.85, "the perfect crystal's states there": 1.2}, "PBEsol": {"the residual resistivity, in µΩ·cm": 33.2, "the same from each cell alone, µΩ·cm": [29.4, 34.7, 35.3], "the same from η of 0.2 to 0.6 eV, µΩ·cm": 34.5, "the same for the perfect crystal, which should give zero, µΩ·cm": 0.0, "states at the Fermi level, per eV and atom": 0.9, "the perfect crystal's states there": 1.3}, "LDA": {"the residual resistivity, in µΩ·cm": 31.9, "the same from each cell alone, µΩ·cm": [28.3, 33.4, 34.1], "the same from η of 0.2 to 0.6 eV, µΩ·cm": 33.2, "the same for the perfect crystal, which should give zero, µΩ·cm": 0.0, "states at the Fermi level, per eV and atom": 0.91, "the perfect crystal's states there": 1.3}}, "the methods' range, as % of their mean": 8, "the resistivity over the number of defects for each 100 of all the sites, µΩ·cm": {"r²SCAN": 2.9, "PBEsol": 2.8, "LDA": 2.7}, "each element's rough share of the states at the Fermi level within the atoms' spheres, in r²SCAN, %": {"Ta": 92, "Rh": 8}, "the relaxed cells, in PBEsol": {"density, g/cm³": 16.8, "the perfect crystal's density, g/cm³": 17.1, "swelling over the perfect crystal with as many sites, % by volume (unsure by 0.5 points or more)": -3.3, "the largest principal strain of any cell against the perfect crystal, at equal volumes, % (unsure by up to 2 points)": 0.2, "rms move of the atoms from their sites, Å": 0.05, "shortest and typical distance from an atom of the first element to the nearest of the second, Å": {"Rh–Rh": [2.82, 3.06], "Rh–Ta": [2.67, 2.73], "Ta–Ta": [2.7, 2.78]}}, "the first cell": {"vectors, Å": [[-3.242, -6.465, -12.96], [3.237, -12.929, 6.48], [-14.568, -1.618, 4.856]], "atoms, Å": [["Rh", -1.63, -14.58, -8.15], ["Rh", -12.95, -12.95, -6.48], ["Rh", -12.95, -19.38, 0.01], ["Rh", -9.74, -16.16, -3.24], ["Rh", -14.52, -14.5, -1.61], ["Rh", -9.74, -9.71, -6.48], ["Rh", -1.64, -8.14, -8.13], ["Rh", 0.0, -12.91, -3.23], ["Rh", -6.48, -16.17, 3.25], ["Rh", 0.01, -12.9, 0.02], ["Rh", -14.58, -8.01, -1.62], ["Rh", -12.91, -9.77, 0.01], ["Rh", -3.21, -6.45, -3.28], ["Rh", -3.22, -12.92, 3.24], ["Rh", -13.0, -9.68, 3.23], ["Rh", -11.28, -11.33, 4.91], ["Rh", -3.23, -6.46, 0.02], ["Rh", -6.49, -12.92, 6.5], ["Rh", -9.73, -6.48, 3.25], ["Rh", -6.48, -6.47, 3.26], ["Rh", -1.62, -1.64, -1.63], ["Rh", -9.72, -12.92, 9.7], ["Rh", -6.49, -9.7, 6.49], ["Rh", -1.65, -8.09, 4.85], ["Ta", -9.74, -19.38, -3.24], ["Ta", -8.15, -17.76, -4.87], ["Ta", -6.49, -16.17, -6.5], ["Ta", -6.5, -19.38, -3.24], ["Ta", -4.89, -17.77, -4.9], ["Ta", -3.22, -16.14, -6.52], ["Ta", -1.6, -17.75, -4.9], ["Ta", -14.58, -14.59, -4.87], ["Ta", -14.56, -17.78, -1.65], ["Ta", -12.98, -16.14, -3.24], ["Ta", -11.35, -14.57, -4.87], ["Ta", -9.75, -12.95, -6.5], ["Ta", -8.14, -11.34, -8.11], ["Ta", -6.49, -9.73, -9.73], ["Ta", -4.83, -8.08, -11.34], ["Ta", -11.38, -17.78, -1.66], ["Ta", -8.14, -14.56, -4.89], ["Ta", -6.48, -12.96, -6.51], ["Ta", -4.84, -11.34, -8.12], ["Ta", -3.23, -9.71, -9.73], ["Ta", -8.14, -17.76, -1.64], ["Ta", -6.48, -16.15, -3.28], ["Ta", -4.83, -14.54, -4.9], ["Ta", -3.2, -12.97, -6.52], ["Ta", -1.58, -11.37, -8.1], ["Ta", -4.86, -17.78, -1.63], ["Ta", -3.2, -16.15, -3.27], ["Ta", -1.56, -14.5, -4.89], ["Ta", 0.01, -16.15, -3.28], ["Ta", -16.2, -9.71, -6.51], ["Ta", -14.61, -8.06, -8.1], ["Ta", -14.56, -11.33, -4.85], ["Ta", -13.0, -9.7, -6.48], ["Ta", -11.36, -8.1, -8.1], ["Ta", -12.98, -12.92, -3.22], ["Ta", -11.35, -11.32, -4.9], ["Ta", -8.12, -8.11, -8.09], ["Ta", -6.46, -6.47, -9.73], ["Ta", -12.97, -16.14, -0.02], ["Ta", -11.35, -14.57, -1.64], ["Ta", -9.76, -12.93, -3.25], ["Ta", -8.14, -11.32, -4.9], ["Ta", -6.45, -9.71, -6.49], ["Ta", -4.86, -8.08, -8.09], ["Ta", -3.21, -6.47, -9.76], ["Ta", -11.36, -17.8, 1.61], ["Ta", -9.75, -16.16, 0.02], ["Ta", -8.11, -14.54, -1.64], ["Ta", -6.49, -12.92, -3.27], ["Ta", -4.82, -11.32, -4.89], ["Ta", -3.19, -9.71, -6.51], ["Ta", -8.1, -17.76, 1.62], ["Ta", -6.48, -16.14, -0.02], ["Ta", -4.83, -14.53, -1.62], ["Ta", -3.2, -12.93, -3.28], ["Ta", -1.57, -11.3, -4.88], ["Ta", -3.23, -16.14, 0.01], ["Ta", -1.58, -14.51, -1.62], ["Ta", 0.02, -16.17, 0.0], ["Ta", -14.6, -8.11, -4.86], ["Ta", -12.97, -6.45, -6.48], ["Ta", -14.57, -11.26, -1.63], ["Ta", -12.98, -9.68, -3.23], ["Ta", -11.37, -8.11, -4.85], ["Ta", -9.73, -6.45, -6.48], ["Ta", -12.99, -12.95, 0.01], ["Ta", -11.37, -11.31, -1.63], ["Ta", -9.74, -9.7, -3.21], ["Ta", -8.11, -8.1, -4.87], ["Ta", -6.47, -6.47, -6.48], ["Ta", -4.81, -4.84, -8.12], ["Ta", -12.98, -16.12, 3.22], ["Ta", -11.36, -14.52, 1.62], ["Ta", -9.75, -12.93, 0.02], ["Ta", -8.12, -11.33, -1.62], ["Ta", -6.47, -9.69, -3.25], ["Ta", -4.81, -8.08, -4.87], ["Ta", -3.2, -6.5, -6.52], ["Ta", -9.76, -16.16, 3.26], ["Ta", -8.07, -14.56, 1.65], ["Ta", -6.48, -12.92, 0.01], ["Ta", -4.81, -11.29, -1.62], ["Ta", -3.19, -9.69, -3.25], ["Ta", -1.56, -8.05, -4.88], ["Ta", -4.85, -14.54, 1.66], ["Ta", -3.22, -12.93, -0.01], ["Ta", -1.56, -11.3, -1.61], ["Ta", -14.55, -11.29, 1.6], ["Ta", -1.61, -14.52, 1.62], ["Ta", 1.61, -14.54, 1.6], ["Ta", -16.16, -6.49, -3.21], ["Ta", -12.96, -6.46, -3.25], ["Ta", -11.36, -8.1, -1.59], ["Ta", -9.74, -6.49, -3.25], ["Ta", -8.1, -4.84, -4.85], ["Ta", -12.95, -12.92, 3.25], ["Ta", -11.39, -11.27, 1.65], ["Ta", -9.72, -9.69, 0.06], ["Ta", -8.09, -8.08, -1.59], ["Ta", -6.48, -6.48, -3.25], ["Ta", -4.85, -4.83, -4.85], ["Ta", -11.34, -14.53, 4.87], ["Ta", -9.74, -12.93, 3.26], ["Ta", -8.11, -11.31, 1.69], ["Ta", -6.46, -9.69, 0.02], ["Ta", -4.82, -8.05, -1.62], ["Ta", -1.62, -4.85, -4.83], ["Ta", -9.72, -16.13, 6.49], ["Ta", -8.06, -14.52, 4.88], ["Ta", -6.48, -12.93, 3.27], ["Ta", -4.84, -11.31, 1.67], ["Ta", -3.21, -9.7, 0.02], ["Ta", -1.63, -8.06, -1.65], ["Ta", -4.87, -14.52, 4.85], ["Ta", -1.61, -11.32, 1.62], ["Ta", 0.03, -9.68, -0.03], ["Ta", -1.65, -14.55, 4.83], ["Ta", 0.03, -12.92, 3.26], ["Ta", -12.94, -12.93, 6.47], ["Ta", -14.58, -4.85, -1.61], ["Ta", -14.52, -8.13, 1.61], ["Ta", -12.97, -6.52, -0.01], ["Ta", -11.33, -4.84, -1.62], ["Ta", -11.33, -8.09, 1.65], ["Ta", -9.74, -6.48, 0.0], ["Ta", -8.09, -4.84, -1.61], ["Ta", -6.45, -3.26, -3.24], ["Ta", -9.74, -9.7, 3.3], ["Ta", -8.09, -8.06, 1.68], ["Ta", -6.48, -6.47, 0.01], ["Ta", -4.82, -4.88, -1.63], ["Ta", -3.22, -3.19, -3.22], ["Ta", -11.34, -14.53, 8.12], ["Ta", -9.72, -12.91, 6.47], ["Ta", -8.06, -11.3, 4.91], ["Ta", -6.48, -9.69, 3.28], ["Ta", -4.86, -8.08, 1.64], ["Ta", -1.65, -4.91, -1.62], ["Ta", -8.1, -14.53, 8.12], ["Ta", -4.87, -11.33, 4.89], ["Ta", -3.23, -9.65, 3.26], ["Ta", -1.6, -8.09, 1.59], ["Ta", 0.02, -6.47, 0.0], ["Ta", -3.25, -12.92, 6.48], ["Ta", -1.64, -11.32, 4.83], ["Ta", 0.02, -9.69, 3.24], ["Ta", 0.03, -12.92, 6.45], ["Ta", 1.63, -11.3, 4.85], ["Ta", -14.58, -4.87, 1.62], ["Ta", -12.96, -6.49, 3.24], ["Ta", -11.34, -4.85, 1.63], ["Ta", -9.71, -3.25, 0.03], ["Ta", -12.92, -9.73, 6.45], ["Ta", -11.31, -8.09, 4.84], ["Ta", -8.09, -4.86, 1.65], ["Ta", -6.48, -3.24, -0.02], ["Ta", -11.31, -11.33, 8.13], ["Ta", -9.72, -9.71, 6.51], ["Ta", -8.14, -8.06, 4.87], ["Ta", -4.88, -4.87, 1.62], ["Ta", -3.23, -3.22, -0.02], ["Ta", -8.08, -11.31, 8.1], ["Ta", -4.93, -8.09, 4.85], ["Ta", -3.22, -6.47, 3.25], ["Ta", -1.63, -4.86, 1.6], ["Ta", 0.01, -3.24, 0.0], ["Ta", 0.0, -6.5, 3.25], ["Ta", -12.94, -3.23, 3.23], ["Ta", -12.94, -6.51, 6.48], ["Ta", -11.32, -4.87, 4.86], ["Ta", -9.71, -3.25, 3.26], ["Ta", -8.12, -1.6, 1.6], ["Ta", -8.11, -4.9, 4.86], ["Ta", -6.5, -3.23, 3.23], ["Ta", -4.85, -1.63, 1.6], ["Ta", -14.55, -20.98, -1.64]]}, "run_times": ["relaxations with the learned potential PET-MAD, and not DFT, 4 runs (200 atoms): 29 to 104 s each on 4 vCPUs (AMD EPYC, Intel Xeon).", "PBEsol relaxation, in VASP, 5 runs (200 atoms): 259 to 3,436 s each on 32 vCPUs (AMD EPYC, Intel Xeon).", "r²SCAN single point with optical matrix elements, in VASP, 6 runs (200 atoms): 3,623 to 4,906 s each on 32 vCPUs (AMD EPYC, Intel Xeon).", "PBEsol single point with optical matrix elements, in VASP, 6 runs (200 atoms): 925 to 4,315 s each on 32 vCPUs (AMD EPYC, Intel Xeon).", "LDA single point with optical matrix elements, in VASP, 6 runs (200 atoms): 1,363 to 3,425 s each on 32 vCPUs (AMD EPYC, Intel Xeon)."]}